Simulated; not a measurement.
{"formula": "CaAu3In3", "space_group": "Pmmn", "property": "Mössbauer parameters", "of": {"nucleus": "197Au"}, "method": {"name": "r²SCAN", "program": "dft", "known_error": "Those of linear gold(I) were 11 to 38% too small, and those of square-planar gold(III) up to 1.9 mm/s off, most of all where the measured one is near zero."}, "notes": ["Spin–orbit coupling is left out, which can move the gradients at and beside Au and In. In our tests it moved some heavy elements' by next to nothing, and Bi's in Bi₂Se₃ by over half.", "The line was fitted to shifts from −1.47 to +2.45 mm/s, so one outside that range may be further off."], "caution": "Some of these results are doubtful; see the notes after them.", "structure": {"origin_choice": 2, "cell": {"a": 4.5, "b": 7.743, "c": 9.19}, "sites": [["Ca", "2a", 0.25, 0.25, 0.2142], ["Au", "2b", 0.25, 0.75, 0.4493], ["Au", "4e", 0.25, 0.0113, 0.9079], ["In", "2b", 0.25, 0.75, 0.1333], ["In", "4e", 0.25, 0.048, 0.616]], "relaxed_in": "r²SCAN", "starting_structure": "a calculated one, made by putting other elements into a structure from the Materials Project or the Crystallography Open Database and relaxing it with the learned potential PET-OMat"}, "values": {"sites": {"Au1": {"isomer_shift_mm_per_s": null, "quadrupole_splitting_mm_per_s": 1.19, "Vzz_1e21_V_per_m2": 10.8, "asymmetry": 0.47, "Vzz_axis": "along c (towards a neighbouring In)"}, "Au2": {"isomer_shift_mm_per_s": null, "quadrupole_splitting_mm_per_s": 2.55, "Vzz_1e21_V_per_m2": 23.6, "asymmetry": 0.35, "Vzz_axis": "at 90° to its shortest bond (to In)"}}}, "ground_state": {"method": "r²SCAN", "program": "dft", "energy_above_hull_meV_per_atom": 9, "magnetic_order": "none"}, "notes_on_the_results": {"notes": ["The parameters are for atoms at rest. Velocities are for the γ ray of 77.3 keV. The splitting has the sign of eQVzz, for the ground level's tabulated quadrupole moment Q of +547 mb (Stone, IAEA, INDC(NDS)-0833, 2021). A site's number counts its element's sites in the structure's order.", "At Au1 the isomer shift comes out as +3.91 mm/s.", "At Au1, a coarser mesh of k-points changes the quadrupole splitting by 0.10 mm/s.", "At Au2 the isomer shift comes out as +3.81 mm/s.", "By Löwdin's projections in the DFT code, Au1's d orbitals hold 9.61 electrons, and dxy + dx²−y² − (dxz + dyz)/2 − dz² is −0.03, with z along the axis of Vzz; Au2's d orbitals hold 9.68 electrons, and dxy + dx²−y² − (dxz + dyz)/2 − dz² is −0.03, with z along the axis of Vzz. These counts move charge from anions to cations, so they compare only between sites with like neighbours, and to about 0.03 electron. A positive imbalance makes Vzz more positive, but uneven p orbitals, which aren't counted, often outweigh it.", "The isomer shift is against a source in Pt, from the density at the nucleus by a straight line that is fitted to the measured shifts of 12 sites. It misses those by nearly a fifth of their range, so the shift isn't given as a value."]}, "run_times": {"this_property": ["r²SCAN single point with electric field gradients (14 atoms, 588 k-points): 83 s on 4 vCPUs (Intel Xeon).", "r²SCAN single point with electric field gradients on a coarser k-mesh as a check (14 atoms, 280 k-points): 35 s on 4 vCPUs (Intel Xeon).", "r²SCAN single point (14 atoms, 280 k-points): 21 s on 16 vCPUs (AMD EPYC).", "Together these used 13 vCPU-minutes."]}}